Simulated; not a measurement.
{"formula": "Pb2PtNpO6", "space_group": "C2/m", "property": "magnetic ground state among collinear orders", "method": {"name": "r²SCAN", "program": "dft", "known_error": "On compounds of Ce, Yb and the actinides in our tests, it told rightly whether a magnet has a net moment or is an antiferromagnet in 29 of 41, and gave moments to 30 of 43 that have no magnetic order."}, "notes": ["The moments are spins alone, and a site's is that within a sphere whose radius is about 0.4 of its atom's shortest bond.", "A label such as O1 counts that element's sites, in the structure's order.", "The values with spin–orbit coupling rest on a further run, with no atom moved and the spins started along c. All the others leave it out. A small change in an actinide's spin doesn't show that the coupling matters little.", "A partly filled 5f shell has several states in r²SCAN, and a calculation can end in one that is up to 0.1 eV per atom above the lowest, with another gap and another ranking of the magnetic orders.", "The moments on neptunium are the spins alone, without the orbital moment, which opposes the spin and is usually as large or larger. The real moments on neptunium, and their order, may be quite different, or they may vanish.", "r²SCAN puts the filled 5f levels of neptunium too high and the empty ones too low, so the real gap may be much wider than r²SCAN's, as it was by 1.5 to 2 eV in our tests of three dioxides."], "caution": "Some of these results are doubtful; see the notes after them.", "structure": {"cell": {"a": 10.986, "b": 5.717, "c": 4.993, "beta": 107.07}, "sites": [["Pb", "4i", 0.2242, 0, 0.7119], ["Pt", "2a", 0, 0, 0], ["Np", "2d", 0, 0.5, 0.5], ["O", "4i", 0.3366, 0, 0.2274], ["O", "8j", 0.0851, 0.2384, 0.2929]], "relaxed_in": "r²SCAN", "starting_structure": "a calculated one from the Alexandria database"}, "values": {"magnetic_order": "antiferromagnetic", "kind_of_order_is_decided_in_this_method": false, "net_moment_μB_per_formula_unit": 0.0, "site_moments_μB": {"Np": [0.97, -0.97], "O1": [0.04, -0.04], "O2": [0.04, -0.04]}, "with_spin_orbit": {"sizes_of_spin_moments_μB": {"Np": 0.88}}, "without_it_on_the_same_k_points": {"sizes_of_spin_moments_μB": {"Np": 0.97}}, "list_of_orders": [{"order": "the ground state's order (spins opposed in all of the Np–Np pairs at 4.99 Å, all at 5.72 Å and half at 6.19 Å)", "energy_meV_per_magnetic_atom": -0.7}, {"order": "spins opposed in all of the Np–Np pairs at 4.99 Å, none at 5.72 Å and none at 6.19 Å", "energy_meV_per_magnetic_atom": -0.1}, {"order": "spins opposed in none of the Np–Np pairs at 4.99 Å, none at 5.72 Å and all at 6.19 Å", "energy_meV_per_magnetic_atom": -0.1}, {"order": "parallel spins", "energy_meV_per_magnetic_atom": 0}]}, "ground_state": {"method": "r²SCAN", "program": "dft", "energy_above_hull_meV_per_atom": 43}, "notes_on_the_results": {"notes": ["By their coarse meshes of k-points, the list's energies can be several meV off.", "The lowest orders that were compared lie within 1 meV per magnetic atom of each other, so in this method the crystal would order only below about 10 K, if at all, unless other pairs of spins couple more strongly.", "The magnetic order is undecided, since the lowest states are too close to rank with confidence. One of them has a net moment of 1.0 μB per formula unit, and the values are for another. Spins are opposed in all of the Np–Np pairs at 4.99 Å and in all at 5.72 Å. The spins form alternating (1 1 −1) layers, 3.7 Å apart.", "This is the lowest state found from seven collinear starts. The list's distances and energies, per Np, are from rougher runs with fewer k-points, on the structure relaxed from parallel spins. With the full k-points, and relaxed only where that promised a gain, this state lies 0.7 meV per Np below parallel spins. Relaxing this order promised next to no gain, so its structure is the one to which the parallel start relaxed. The gap depends on the order: in r²SCAN and on the same k-points, another state, with a net moment of 1.0 μB per formula unit, has a gap that is 0.06 eV narrower. The list leaves out further states, from +0.1 up."]}}